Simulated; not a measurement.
{"material": "amorphous Sn₆₈In₂₁Zn₁₁ oxide", "family": "amorphous oxide semiconductors", "design": {"base": "Sn", "second": "Zn", "second_percent": 11, "third": "In", "third_percent": 21, "fourth": null, "fourth_percent": 0}, "nominal_atomic_percent": {"In": 7.54, "O": 64.09, "Sn": 24.42, "Zn": 3.95}, "method": "One cell of this glass, which learned potentials quenched from the melt and DFT then relaxed. One cell's values scatter about the glass's. Springs kept the hot anions from pairing. So fast a quench leaves more disorder than a real glass has, and the composition may really crystallise or unmix. VASP then calculated the cells in r²SCAN+rVV10 at one k-point, without spin. A cell counts as relaxed if no force is over 0.15 eV/Å. A learned potential proposes how the ions follow a strain or a field, and directions in which it slides are pinned. That can leave one cell's modulus a fifth too high. The moduli are Voigt's averages, an upper bound. Neighbours are counted within 1.32 times the cation's usual distance to its three nearest anions, and their means are over the cations. The mean bond length averages each kind of bond's median. The formation energy is from the elements' crystals and molecules, whose runs had their own cutoff and k-meshes, with no correction. The electrons' responses are plain r²SCAN's. ε∞ is from our DFT code, by perturbation theory on a 3×3×3 mesh, with the cells as VASP had relaxed them. The ions' part of κ is VASP's, with Born charges from a finite field at one k-point. The spectrum is VASP's, of independent electrons on a 3×3×3 mesh, with the empty bands raised by HSE06's shift. Tauc's line is fitted where α is 30,000 to 200,000 per cm, and no gap is given where it ends well below the cells' lowest transitions. The index is at 633 nm, from our DFT code's ε∞, with that spectrum's dispersion.", "check_against_measurements": {"summary": "Against measurements on dense films and bulk glasses of oxides and oxynitrides, this method's mean error, and its root-mean-square error in a change, were: density 1% low and 5% (45 cases); Young's modulus 18% low and 21% (29 cases); index 1% high and 3% (34 cases); dielectric constant κ 3% low and 37% (76 cases); Tauc gap 13% low and 23% (31 cases, and 1 with no value). Over amorphous materials of all sorts, they were 1% high and 2% for 50 bond lengths, and 1% high and 13% for 53 coordination numbers. No formation energy or thermal conductivity was compared. Those cases had ε∞ from VASP's finite field at one k-point, so the index and κ with our DFT code's ε∞ haven't been compared with measurements.", "properties": {"density": {"bar": "met", "least_change_taken_as_resolved": "12%"}, "Young's modulus": {"bar": "missed, with an error in a change of 21% (23% among films), against a bar of 11% and 64% for predicting no change", "least_change_taken_as_resolved": "26%"}, "refractive index": {"bar": "missed, with an error in a change of 4.1% among films, against a bar of 3.5% and 19% for predicting no change", "least_change_taken_as_resolved": "7%"}, "dielectric constant κ": {"bar": "missed, with an error in a change of 37% (45% among films), against a bar of 15% and 90% for predicting no change", "least_change_taken_as_resolved": "57%"}, "mean bond length": {"bar": "missed, with an error in a change of 2.7% among films, against a bar of 2% and 22% for predicting no change", "least_change_taken_as_resolved": "4%"}, "mean coordination number": {"bar": "missed, with an error in a change of 13% (15% among films), against a bar of 10% and 69% for predicting no change", "least_change_taken_as_resolved": "17%"}}}, "atoms_in_the_cell": {"In": 8, "O": 66, "Sn": 25, "Zn": 4}, "density_g_per_cm3": 6.581, "youngs_modulus_gpa": 124.909, "mean_coordination": 5.676, "mean_bond_length_angstrom": 2.083, "formation_energy_ev_per_atom": -1.745, "static_dielectric_constant": 14.414, "refractive_index": 2.141, "bulk_modulus_gpa": 113.632, "shear_modulus_gpa": 47.429, "electronic_dielectric_constant": 4.335, "hse06_gap_between_levels_at_gamma_ev": 2.154, "failures": [], "structure_from_the_learned_potential": {"cubic_cell_side_angstrom": 10.974, "positions_angstrom": {"In": [[7.551, 4.218, 9.115], [9.542, 1.721, 4.49], [4.334, 9.826, 6.528], [1.561, 2.66, 10.702], [0.989, 8.889, 7.867], [4.2, 5.203, 0.915], [9.719, 8.288, 3.187], [7.177, 6.853, 0.759]], "O": [[5.894, 5.369, 8.22], [4.983, 2.112, 3.909], [6.395, 2.466, 9.005], [5.511, 7.206, 2.999], [4.296, 9.437, 10.052], [8.474, 3.197, 2.881], [10.713, 9.295, 1.455], [0.965, 10.124, 4.168], [10.275, 4.522, 8.995], [4.383, 4.532, 3.004], [9.115, 0.373, 10.91], [5.675, 10.122, 4.989], [7.818, 0.806, 2.22], [10.578, 8.815, 5.987], [10.923, 7.086, 8.102], [2.523, 8.825, 6.421], [10.14, 9.923, 8.243], [6.357, 5.011, 1.354], [8.536, 2.841, 7.69], [8.297, 3.354, 0.012], [9.247, 5.865, 1.798], [0.546, 4.461, 3.533], [4.723, 4.089, 10.174], [8.3, 8.1, 7.144], [3.013, 6.341, 8.478], [8.213, 5.954, 10.134], [7.841, 8.452, 2.148], [8.333, 0.713, 5.856], [2.833, 6.832, 1.389], [0.03, 1.551, 6.071], [5.577, 9.809, 2.222], [0.755, 6.626, 5.57], [6.675, 4.747, 4.345], [4.117, 4.69, 6.056], [2.177, 4.143, 9.425], [3.331, 1.337, 10.482], [7.743, 10.628, 8.154], [6.254, 2.66, 6.169], [0.4, 6.138, 10.846], [2.966, 6.402, 4.445], [0.117, 2.049, 9.086], [5.259, 0.177, 7.848], [8.396, 9.277, 4.55], [3.427, 0.602, 5.606], [1.581, 10.76, 8.689], [0.995, 4.396, 6.944], [2.708, 0.85, 2.694], [5.063, 7.161, 0.259], [5.221, 2.443, 1.483], [2.633, 3.682, 1.217], [2.495, 9.526, 1.27], [10.759, 3.245, 0.807], [8.278, 5.585, 7.015], [9.463, 3.708, 5.276], [2.53, 3.04, 4.661], [5.472, 8.323, 8.044], [0.965, 0.52, 0.261], [5.944, 7.289, 5.497], [6.182, 0.359, 10.689], [9.148, 6.59, 4.471], [1.662, 8.484, 10.02], [10.506, 1.181, 2.724], [3.744, 2.655, 7.72], [3.47, 8.979, 3.685], [7.238, 8.883, 10.595], [0.691, 7.507, 2.981]], "Sn": [[1.027, 5.632, 8.873], [7.322, 10.283, 1.067], [6.564, 8.719, 3.919], [1.721, 4.893, 5.077], [8.945, 9.905, 6.544], [3.968, 4.516, 8.309], [6.377, 3.553, 2.728], [9.193, 1.962, 1.23], [4.153, 8.317, 1.854], [1.821, 8.177, 4.577], [9.739, 4.879, 0.058], [6.724, 6.915, 7.297], [10.626, 0.225, 9.615], [10.531, 3.049, 7.43], [6.132, 9.897, 9.226], [9.846, 6.885, 6.38], [4.91, 5.84, 4.49], [2.62, 10.41, 10.353], [5.155, 2.11, 10.498], [4.243, 2.526, 5.816], [3.348, 2.729, 2.765], [1.092, 7.754, 0.913], [9.62, 4.876, 3.525], [7.023, 1.368, 7.423], [0.993, 10.785, 2.254]], "Zn": [[1.549, 0.633, 5.421], [4.028, 7.582, 9.536], [7.63, 4.052, 5.934], [4.289, 10.933, 3.713]]}}, "structure_relaxed_by_dft": {"cubic_cell_side_angstrom": 10.95, "positions_angstrom": {"In": [[7.536, 4.206, 9.093], [9.513, 1.72, 4.479], [4.321, 9.806, 6.512], [1.551, 2.654, 10.682], [0.997, 8.865, 7.851], [4.184, 5.197, 0.91], [9.71, 8.297, 3.193], [7.168, 6.843, 0.766]], "O": [[5.874, 5.347, 8.194], [4.975, 2.098, 3.898], [6.375, 2.461, 8.98], [5.501, 7.19, 2.991], [4.28, 9.42, 10.006], [8.465, 3.2, 2.883], [10.684, 9.28, 1.445], [0.953, 10.092, 4.154], [10.246, 4.51, 8.975], [4.369, 4.522, 2.997], [9.091, 0.365, 10.903], [5.68, 10.099, 4.992], [7.782, 0.83, 2.226], [10.563, 8.795, 5.969], [10.891, 7.072, 8.087], [2.523, 8.795, 6.408], [10.118, 9.886, 8.233], [6.347, 5.0, 1.353], [8.514, 2.821, 7.679], [8.269, 3.34, 0.014], [9.23, 5.863, 1.789], [0.551, 4.44, 3.522], [4.702, 4.083, 10.152], [8.278, 8.088, 7.119], [3.001, 6.337, 8.45], [8.186, 5.949, 10.106], [7.832, 8.443, 2.152], [8.303, 0.714, 5.834], [2.824, 6.818, 1.384], [0.017, 1.524, 6.067], [5.567, 9.796, 2.214], [0.75, 6.604, 5.554], [6.664, 4.737, 4.329], [4.095, 4.677, 6.044], [2.168, 4.136, 9.407], [3.315, 1.332, 10.462], [7.741, 10.61, 8.148], [6.232, 2.652, 6.152], [0.397, 6.129, 10.816], [2.962, 6.389, 4.423], [0.1, 2.039, 9.067], [5.252, 0.174, 7.828], [8.382, 9.273, 4.547], [3.422, 0.593, 5.595], [1.586, 10.744, 8.652], [0.996, 4.382, 6.929], [2.698, 0.848, 2.687], [5.061, 7.157, 0.257], [5.208, 2.431, 1.472], [2.619, 3.676, 1.214], [2.494, 9.51, 1.267], [10.735, 3.248, 0.813], [8.269, 5.562, 7.007], [9.459, 3.707, 5.282], [2.514, 3.021, 4.653], [5.471, 8.291, 8.036], [0.953, 0.521, 0.261], [5.94, 7.266, 5.488], [6.163, 0.354, 10.672], [9.117, 6.586, 4.459], [1.62, 8.483, 10.003], [10.48, 1.174, 2.716], [3.727, 2.637, 7.711], [3.47, 8.961, 3.677], [7.238, 8.859, 10.573], [0.687, 7.483, 2.973]], "Sn": [[1.022, 5.622, 8.849], [7.32, 10.268, 1.066], [6.555, 8.696, 3.918], [1.726, 4.88, 5.066], [8.934, 9.89, 6.533], [3.951, 4.503, 8.287], [6.366, 3.536, 2.715], [9.175, 1.965, 1.229], [4.148, 8.306, 1.845], [1.822, 8.157, 4.567], [9.715, 4.873, 0.055], [6.717, 6.892, 7.286], [10.596, 0.214, 9.599], [10.502, 3.04, 7.405], [6.128, 9.871, 9.208], [9.823, 6.868, 6.368], [4.902, 5.825, 4.479], [2.609, 10.387, 10.323], [5.136, 2.102, 10.466], [4.225, 2.51, 5.807], [3.338, 2.724, 2.757], [1.081, 7.735, 0.914], [9.605, 4.878, 3.519], [7.006, 1.362, 7.404], [0.994, 10.762, 2.249]], "Zn": [[1.546, 0.63, 5.407], [4.053, 7.553, 9.497], [7.611, 4.039, 5.918], [4.309, 10.92, 3.692]]}}, "run_times": ["r²SCAN response to a field in our DFT code, 4 runs (103 atoms): 30 to 36 s each on one H100."]}